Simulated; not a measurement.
{"formula": "LiZr4S8", "space_group": "F-43m", "property": "orbital make-up of the electronic states", "method": {"name": "r²SCAN, with Löwdin's projections of the states", "program": "our DFT code", "known_error": "In our tests on 61 crystals, our DFT code and VASP agreed within 0.05 eV on a centre and 1 point on a share nine times in ten, but another choice of orbitals often changes a share by 10 to 60% of itself, and typically moves a centre by 0.1 eV, or by 0.3 for an early metal's d and 0.7 for a metal's p."}, "notes": ["Our DFT code projects the states on free atoms' orbitals, made orthogonal by Löwdin's method, and our own script averages over energy, so counts and shares are approximate.", "A shell's centre is the mean energy of the middle 80% of its filled states, over all its element's atoms, and its marks are the means around their 10% and 90% points. Its count includes its share of the bonds, so a formally empty shell has one too.", "Energies are from the Fermi level, and states are counted down to −17 eV. A shell may have gaps between its marks, so its centre is a mean and needn't be a level. Weight in a distant band can pull a mark far out, and the centre too.", "Densities of states are of both spins, and are converged to about 5%, except beside narrow peaks and in dips. Those at the Fermi level are averaged over about 0.1 eV, so beside a steep edge they take in its tail.", "The rest of the states lies in shells that aren't named, such as most elements' outer s, or in no orbital, as between the atoms. Most metals' empty p shells aren't projected on, so their neighbours' counts and shares take in part of that weight."], "values": {"filled_shells": {"Zr 4d": {"electrons_per_atom": 2.6, "centre_eV": null, "lower_mark_eV": null, "upper_mark_eV": -1.9}, "S 3p": {"electrons_per_atom": 4.7, "centre_eV": -3.9, "lower_mark_eV": -5.3, "upper_mark_eV": -2.5}}, "states_at_the_fermi_level_per_eV_per_atom": 0.28, "mean_states_per_eV_per_atom_in_ranges_from_the_fermi_level": {"−1.5 to 0 eV": 0.051, "−0.3 to 0 eV": 0.18, "0 to 0.3 eV": 0.48, "0 to 1.5 eV": 0.58}, "shares_at_the_fermi_level_percent": {"Zr 4d": 81, "S 3p": 13, "the rest": 5}, "states_at_the_fermi_level_per_eV_per_atom_of_its_element": {"Zr 4d": 0.74, "S 3p": 0.061}}, "structure": {"cell": {"a": 10.55}, "sites": [["Li", "4a", 0, 0, 0], ["Zr", "16e", 0.3776, 0.3776, 0.3776], ["S", "16e", 0.1315, 0.1315, 0.1315], ["S", "16e", 0.62, 0.62, 0.62]], "relaxed_in": "r²SCAN", "starting_structure": "a calculated one from the Alexandria database"}, "ground_state": {"method": "r²SCAN", "program": "our DFT code", "energy_above_hull_meV_per_atom": 0, "magnetic_order": "none"}, "notes_on_the_results": {"notes": ["Part of Zr 4d lies far down, among the s bands, which pull its lower mark down to −11.1 eV, and can pull its centre too, which comes out at −4.70 eV, so neither is given as a value.", "Within 1.5 eV of the Fermi level the density of states, per eV and atom and averaged over about 0.1 eV, is highest (0.78) at +1.10 eV. Unaveraged, it is under 0.002, as in a gap or a very light band, from about −1.83 to −0.73 eV.", "The remaining notes are on the crystal's structure and ground state.", "The ground state's Fermi level lies about 0.7 eV above a gap of about 1.1 eV, with 1 electron between them for every 13 atoms."]}, "run_times": {"this_property": ["Our DFT code, r²SCAN single point with density of states (13 atoms, 6×6×6 k-mesh, 11×11×11 k-mesh for the density of states): 17 s on 16 vCPUs (Intel Xeon)."]}}